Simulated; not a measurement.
{"formula": "PbF2", "space_group": "Fm-3m", "property": "relaxed structure and ground state", "method": {"name": "PBE0", "program": "dft", "in_general": "The crystal is relaxed with density functional theory in a plane-wave PAW code, using PBE0, a hybrid functional with a quarter of exact exchange, with spin. DFT starts from a learned potential's guess (PET-MAD or PET-OMat) where that lies near the starting structure, and from the starting structure too where the guess goes far. A few collinear magnetic orders are tried wherever a moment survives, and the relaxation keeps the starting symmetry unless such an order lowers it. All this is at 0 K, for perfectly ordered crystals, without zero-point energy, spin–orbit coupling, a Hubbard U or long-range dispersion forces. Here r²SCAN relaxes each crystal first and searches its magnetic orders. PBE0 then relaxes it again on a coarser k-mesh, and its energy is corrected to the usual mesh by the change that r²SCAN shows between the two. In HSE06, where we tested it, that leaves an error of about 2 meV per atom in an insulator, and up to 20 in a metal. Where both functionals give a crystal no moments and a gap of over 0.15 eV, and r²SCAN shows that the coarser mesh displaces its structure, that is corrected in the same way.", "caveats": ["Spin–orbit coupling, which is left out, may narrow this gap. In our tests on 186 insulators with lead, pooled over methods from PBE and r²SCAN to hybrids and G₀W₀, it took 0.3 eV off the gap in the median, and up to 1.4."]}, "structure": {"cell": {"a": 5.95}, "sites": [["Pb", "4a", 0, 0, 0], ["F", "8c", 0.25, 0.25, 0.25]], "relaxed_in": "PBE0", "starting_structure": "a measured one from the Crystallography Open Database", "before_relaxation": {"space_group": "Fm-3m", "cell": {"a": 5.94}, "sites": [["Pb", "4a", 0, 0, 0], ["F", "8c", 0.25, 0.25, 0.25]]}}, "values": {"volume_Å3_per_atom": 17.55, "density_g_per_cm3": 7.73, "formation_energy_eV_per_atom": -2.418, "band_gap_eV": 6.46, "least_direct_gap_eV": 6.59, "magnetic_order": "none"}, "measured": ["Measured at an unlisted temperature: a = 5.940 Å (Achary and Tyagi, Powder Diffraction, 2005; COD 9014557). The relaxed volume is 0.5% larger."], "notes_on_the_results": {"notes": ["Relaxed PbF₂: space group Fm-3m, 3 atoms in the primitive cell, 17.55 Å³ per atom, 7.73 g/cm³", "Neighbours: Pb has 8 F at 2.58 Å [PbF₈ cube]. F has 4 Pb at 2.58 Å.", "Formation energy: −2.418 eV per atom, from fcc Pb (space group Fm-3m) and F₂ molecules.", "Magnetism: no moments.", "r²SCAN had relaxed the crystal to 17.30 Å³ per atom.", "Band gap (PBE0): 6.46 eV, indirect, from W to X. The least direct gap is 6.59 eV, at X. Spin–orbit coupling, which is left out, may narrow this gap. In our tests on 186 insulators with lead, pooled over methods from PBE and r²SCAN to hybrids and G₀W₀, it took 0.3 eV off the gap in the median, and up to 1.4. On this structure r²SCAN's gap is 4.94 eV, and its least direct gap is 5.08 eV."]}, "run_times": {"this_calculation": ["r²SCAN single point, 3 runs (3 atoms): from 2 s (9×9×9 k-mesh) to 3 s (6×6×6 k-mesh, spin-polarised) on 4 vCPUs (Intel Xeon), summing to 7 s.", "r²SCAN relaxation, 2 runs (3 atoms): 3 s (6×6×6 k-mesh, 4 steps) and 3 s (9×9×9 k-mesh, 2 steps) on 4 vCPUs (Intel Xeon).", "PBE0 relaxation (3 atoms, 4×4×4 k-mesh, 4 steps): 8 s on 16 vCPUs (Intel Xeon).", "r²SCAN single point with band energies, 2 runs (3 atoms, 6×6×6 k-mesh): 2 s (bands at 47 k-points) and 2 s (bands at 9 k-points) on 4 vCPUs (Intel Xeon).", "PBE0 single point with band energies, 2 runs (3 atoms, 5×5×5 k-mesh): 4 s (bands at 3 k-points) and 19 s (bands at 1 k-point) on 16 vCPUs (Intel Xeon).", "Together these used 9.4 vCPU-minutes."]}}